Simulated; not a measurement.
{"formula": "Mn4Zn2CN", "space_group": "P-3m1", "property": "magnetocrystalline anisotropy and orbital moments", "method": {"name": "r²SCAN with spin–orbit coupling, in the projected form, by second variation, summed by tetrahedra, without the spins' canting", "program": "dft", "known_error": "On 20 ferromagnetic metals in our tests, given their measured structures and orders, it had the measured easy direction for 16 and the anisotropy constant within a factor of two for 10, but another order can reverse its sign. r²SCAN has no unique form for spins that can tilt. On 60 random magnets with small cells, in the DFT code but with smearing, older PAW data and coarser k-meshes, the spin–orbit part in its multicollinear form, which we trust less, differed from the projected form's by a median of 21%, and had the other sign for 6."}, "notes": ["The anisotropy is for 0 K, and includes the dipolar energy. We haven't tested the orbital moments against measurements.", "The remaining notes are on the crystal's structure and ground state.", "r²SCAN can give a metal moments that are too large, or that the real one lacks, and can choose the wrong order.", "r²SCAN's large moments on Mn made several metals' volumes over 5% too large in our tests."], "caution": "The crystal's structure or ground state is in some doubt; see the notes after the results.", "values": {"anisotropy_constant_MJ_per_m3": 0.42, "anisotropy_energy_meV_per_magnetic_atom": 0.061, "easy_axis": "[0.44 0.88 1]", "hard_axis": "[0.50 1 −0.03]", "direction_is_clear_of_the_k_point_error": true, "orbital_moments_μB": {"spins along [0.44 0.88 1]": {"Mn1": 0.005}, "spins along a": {"Mn1": 0.003}}}, "structure": {"cell": {"a": 2.868, "c": 13.002}, "sites": [["Mn", "2d", "1/3", "2/3", 0.0859], ["Mn", "2d", "1/3", "2/3", 0.4113], ["Zn", "2d", "1/3", "2/3", 0.7531], ["C", "1a", 0, 0, 0], ["N", "1b", 0, 0, 0.5]], "relaxed_in": "r²SCAN", "starting_structure": "a calculated one from the Open Quantum Materials Database"}, "ground_state": {"method": "r²SCAN", "program": "dft", "energy_above_hull_meV_per_atom": 44, "magnetic_order": "antiferromagnetic"}, "notes_on_the_results": {"notes": ["In the calculated order, spins are opposed in 1/3 of the Mn1–Mn1 pairs at 2.78 Å and in 1/3 of the Mn2–Mn2 pairs at 2.84 Å. An element's sites are numbered as they come in the structure. The real crystal's pattern can be another.", "Spin–orbit coupling is added to the collinear state by second variation. In r²SCAN the spin moments within atomic spheres are Mn1 ±2.49, Mn2 ±3.06 μB.", "The easiest direction is [0.44 0.88 1]. Spins along a cost 0.061 meV per magnetic atom more, and along [0.50 1 −0.03], the hardest, 0.175. The barrier between the first two is K = 0.42 MJ/m³, to within about 0.01 from the k-points and how they are summed. The order has less symmetry than the crystal, and this is for the domain whose spins are reversed by the shortest step along [110] and kept by that along a.", "In meV per magnetic atom, the energy along a less that along [0.44 0.88 1] is made of +0.080 from spin–orbit coupling in second variation with smearing, −0.001 from removing the smearing and −0.018 from the dipolar fields between the atoms (without a sample's shape). Half the change in each element's spin–orbit energy is Mn +0.064, Zn +0.015, C +0.000, N +0.001. That splits what two elements cause together equally between them, and would add up to the first part if second order were exact.", "Orbital moments are means over a site's atoms, projected on orthogonalised (Löwdin) atomic orbitals, in second variation, and positive where parallel to the atom's spin.", "The dipolar part is summed over the spin density of the run without spin–orbit coupling. It leaves out each atom's field on itself, taking an atom to be all the points that lie nearest to it. With touching spheres as the atoms, it would be −0.016 meV per magnetic atom, in place of −0.018.", "In its projected form, r²SCAN sees the spin density only along the direction that is being tested, so a tilt of the spins away from that direction has no exchange field. Symmetry lets the spins cant when they lie along some of these directions. The projected form leaves out the energy of that canting, which can exceed the whole anisotropy, and reverse its sign.", "The finest k-mesh has 2,184 points. The directions' energies are summed on it by tetrahedra, which have no smearing but converge more slowly with the k-mesh. The density, the spin and orbital moments and the elements' shares have a Gaussian smearing of 0.1 eV. The PAW data and the cutoff, of 561 eV, are the defaults of the DFT code.", "The remaining notes are on the crystal's structure and ground state.", "In its magnetic order, a distortion strains the crystal by up to 3.0% and shifts atoms by up to 0.06 Å, which is averaged out in the structure that is given."]}, "run_times": {"this_property": ["r²SCAN single point (16 atoms, 273 k-points, spin-polarised): 23 s on 8 vCPUs (Intel Xeon).", "NumPy and SciPy, dipolar sum over the spin density: 4 s on 8 vCPUs (Intel Xeon).", "r²SCAN single point with force-theorem magnetic anisotropy, continued from the converged state (16 atoms, 273 k-points, 2,184-point k-mesh for the non-self-consistent bands, spin-polarised): 6.8 min on 8 vCPUs (Intel Xeon).", "Together these used 58 vCPU-minutes."]}}